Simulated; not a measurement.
{"material": "amorphous SiO₂/largely crystalline HfO₂ with an oxide layer of 50% Li and 50% P", "family": "dipole layers between amorphous silica and largely crystalline hafnia", "design": {"dopant": "Li", "codopant": "P", "share": 50}, "added_cations_1e14_per_cm2": {"Li": 3.63, "P": 3.63}, "method": "Learned potentials made this structure. NEP89 quenched the two films, and PET-MAD relaxed them, and then, with every mass set to 25 u, melted the middle of the stack at 5000 K, held it at 3200 K for 4.5 ps, cooled it to 1400 K in 9 ps and then to 100 K, and relaxed it. r²SCAN at 500 eV (PAW, Γ point, dipole correction) then relaxed it for up to 12 steps, towards 0.12 eV/Å. Atoms tagged 0 stayed where the potentials put them, and those tagged 2 moved as one body. The undoped stacks' and crystalline oxides' values were calculated beforehand in the DFT code, with the same PAW files. A threshold shift is the vacuum step of a blank, which is the same stack with a layer of HfO₂, less this stack's. In trials with P alone, no chain of bonds joined the silica to the hafnia in 3 of 16 cells. The shift of such a cell is that of two separate faces with the oxide between them, and not of a bonded gate stack.", "check_against_measurements": "This method missed its check: for six elements, differences between mean shifts were 0.32 V off, where 0.25 was allowed and predicting no change gives 0.44. That supports a large change's direction, and not its size. The other quantities are unchecked. No measured shift was compared for Li. No measured shift was compared for P.", "limits": "There is no silicon channel, gate metal or fixed charge, and the layer was put at the interface by hand. The potentials have no explicit long-range electrostatics. PET-MAD's energies favour large dipoles more than r²SCAN's do, so it probably exaggerates differences between layers. The slab's free faces can set its gap. The melt's height is fixed by an assumed volume for each oxide, which the added thickness mostly repeats.", "note": "This is one small glass. Its step scatters from glass to glass by 0.6 to 1.2 V, depending on the layer, so only the mean of many is a prediction. A state's shares are as the DFT code divides it among the atoms, and another division would give other shares.", "zero_of_the_shifts": "The blank only adds HfO₂ to HfO₂, which should shift nothing, yet its vacuum step lies 0.26 ± 0.05 V from that of the stack with no layer, for an unknown cause. So the zero of these shifts is unsure by about that much, and those from the blank were mostly more negative than the measured ones.", "threshold_shift_of_all_cells_V": {"mean": -0.717, "standard_error": 0.1, "cells": 127, "mean_from_the_stack_with_no_layer": -0.445}, "r2SCAN": {"vacuum_step_hafnia_less_silica_eV": -2.017, "slab_gap_eV": 3.229, "highest_filled_state_shares": {"O": 0.94, "Si": 0.05, "Hf": 0.0, "P": 0.0, "Li": 0.01}, "lowest_empty_state_shares": {"O": 0.4, "Si": 0.0, "Hf": 0.59, "P": 0.0, "Li": 0.0}, "threshold_shift_V": 0.847, "largest_force_left_eV_per_angstrom": 0.088, "dopants": {"Li": {"effective_coordination_number": 2.04, "oxygen_bond_angstrom": 1.897, "share_of_its_oxygens_on_Si": 0.38, "share_of_its_oxygens_on_Hf": 0.12}, "P": {"effective_coordination_number": 3.9, "oxygen_bond_angstrom": 1.534, "share_of_its_oxygens_on_Si": 0.13, "share_of_its_oxygens_on_Hf": 0.53}}, "Si_O_Si_bridges": 46, "oxygens_on_one_Si": 4, "O_O_bonds": 0}, "structure_from_the_learned_potentials": {"cell_angstrom": [10.5, 10.5, 29.0], "elements": "O O O O O Si Si O O O O O O O Si O O Si O O O Si Si Si Si O O Si O O O Si O Si O O O O O O O Si O O O Si O Si O O Si Si O O Si O Si O O Si Si O O O Si O Si O O Si O Si Hf Hf Hf Hf Hf O O O O Hf O O Hf O Hf Hf Hf O O O O Hf O Hf O O O O O O O O O O O O O O O Hf Hf O Hf O Hf O O O Hf O Hf O O O O Hf O Hf O Hf Hf Hf O O O O O O O O O Hf P Li P Li Li O O O O O O P O O P Li O O O O", "tags": "11101111001111100001111010001011000001101101100001000001001011000110000121212121212221212211122211122221221121121221221211112211111121221221221111111111111111111111", "positions_angstrom": [[3.168, 8.715, 12.653], [2.337, 7.584, 10.439], [2.259, 4.725, 10.034], [6.349, 4.383, 5.794], [6.912, 9.049, 9.186], [3.229, 7.307, 11.802], [1.692, 4.822, 11.593], [4.794, 7.036, 11.431], [3.03, 7.819, 6.146], [0.044, 4.913, 8.524], [10.448, 0.422, 9.832], [7.191, 2.646, 12.419], [8.096, 0.224, 10.788], [2.157, 3.304, 12.046], [3.828, 10.076, 11.853], [4.617, 9.996, 6.314], [5.6, 1.878, 5.8], [1.66, 4.864, 8.58], [2.139, 3.711, 7.548], [2.631, 5.941, 12.407], [5.392, 9.938, 11.855], [6.227, 3.594, 11.547], [2.499, 8.887, 9.477], [7.954, 4.515, 6.058], [6.283, 6.638, 11.011], [3.749, 8.804, 8.495], [10.024, 2.492, 7.48], [2.183, 3.877, 5.927], [6.296, 3.014, 10.033], [4.959, 3.397, 7.873], [8.229, 9.23, 13.906], [9.327, 1.348, 10.55], [3.728, 3.622, 5.497], [8.817, 10.15, 6.194], [9.662, 0.844, 5.462], [1.021, 2.878, 5.332], [1.15, 9.013, 8.493], [4.744, 3.398, 12.148], [6.445, 6.501, 9.396], [2.187, 6.271, 7.985], [6.676, 5.178, 11.629], [3.494, 2.458, 11.664], [5.723, 0.973, 8.273], [9.363, 8.554, 10.008], [2.89, 10.082, 10.474], [6.803, 7.678, 8.345], [1.872, 5.429, 5.519], [10.202, 9.527, 8.976], [5.679, 7.827, 7.176], [3.359, 1.042, 12.473], [5.149, 3.364, 6.246], [10.038, 2.383, 5.852], [9.385, 9.998, 7.695], [8.171, 4.303, 7.673], [5.798, 0.552, 6.69], [3.868, 2.152, 10.06], [9.48, 3.697, 8.422], [8.848, 3.365, 5.312], [9.68, 1.828, 12.062], [4.233, 8.568, 6.981], [7.828, 9.14, 10.515], [9.126, 2.789, 9.757], [7.244, 10.468, 6.311], [8.555, 5.945, 5.541], [9.135, 7.288, 6.261], [0.188, 5.273, 11.626], [5.173, 2.323, 9.079], [8.223, 7.359, 7.62], [0.26, 7.228, 6.438], [1.817, 6.752, 6.474], [8.934, 8.699, 5.459], [8.578, 2.311, 13.134], [1.049, 1.402, 23.252], [5.101, 4.941, 19.613], [3.643, 3.152, 22.167], [0.291, 8.378, 19.573], [8.891, 6.652, 22.144], [1.245, 3.152, 19.902], [2.527, 4.901, 21.872], [6.945, 8.413, 18.04], [7.772, 4.903, 21.859], [2.664, 3.009, 18.369], [5.014, 3.156, 23.64], [7.456, 10.146, 23.677], [6.308, 1.4, 23.263], [9.233, 6.695, 20.074], [3.644, 6.654, 22.164], [8.091, 2.948, 18.117], [8.889, 10.152, 22.143], [2.2, 3.15, 23.688], [2.436, 3.457, 16.191], [2.992, 9.815, 16.138], [3.982, 10.156, 20.012], [6.308, 4.902, 23.26], [10.258, 3.152, 23.619], [1.053, 4.899, 23.254], [9.242, 10.119, 19.965], [5.319, 9.147, 15.256], [1.153, 6.37, 19.329], [5.053, 1.408, 21.682], [5.054, 8.402, 21.68], [7.457, 6.652, 23.675], [2.199, 6.652, 23.681], [3.974, 3.135, 20.069], [7.773, 8.401, 21.856], [10.3, 1.405, 21.662], [6.391, 3.451, 19.209], [9.121, 3.086, 19.98], [10.301, 8.406, 21.664], [8.832, 4.957, 18.195], [6.466, 6.465, 19.475], [6.31, 8.399, 23.259], [8.171, 6.838, 18.4], [7.456, 3.153, 23.677], [1.052, 8.403, 23.252], [3.944, 6.859, 19.793], [3.642, 10.155, 22.163], [5.012, 10.155, 23.635], [9.356, 1.391, 18.056], [2.198, 10.152, 23.684], [2.743, 10.295, 18.325], [1.64, 5.909, 16.355], [5.42, 1.431, 19.516], [6.538, 10.181, 19.823], [10.259, 6.653, 23.618], [5.013, 6.654, 23.64], [4.029, 1.501, 18.092], [5.47, 8.497, 19.52], [4.573, 9.233, 17.792], [2.733, 6.67, 17.972], [9.5, 8.335, 18.062], [10.423, 4.776, 19.575], [8.89, 3.153, 22.144], [0.138, 1.353, 19.591], [2.525, 1.404, 21.869], [10.301, 4.9, 21.666], [6.832, 1.331, 17.999], [2.528, 8.406, 21.871], [5.051, 4.907, 21.681], [1.51, 1.36, 18.018], [10.257, 10.158, 23.617], [7.772, 1.401, 21.866], [1.278, 10.166, 19.862], [8.06, 10.161, 18.214], [9.072, 4.392, 15.172], [1.742, 10.152, 14.7], [4.247, 8.894, 16.238], [9.987, 6.635, 10.716], [8.553, 7.432, 14.226], [10.436, 10.226, 14.716], [3.715, 4.838, 18.143], [0.161, 4.172, 15.305], [0.76, 4.086, 17.746], [8.412, 1.209, 14.296], [8.38, 10.152, 16.212], [1.302, 4.435, 16.333], [1.866, 8.462, 18.189], [8.932, 3.791, 13.762], [8.94, 10.261, 14.785], [6.21, 9.581, 13.562], [7.377, 7.833, 11.459], [8.34, 3.473, 16.137], [3.865, 7.401, 16.421], [8.714, 5.839, 15.264]]}, "structure_after_r2SCAN": {"cell_angstrom": [10.5, 10.5, 29.0], "elements": "O O O O O Si Si O O O O O O O Si O O Si O O O Si Si Si Si O O Si O O O Si O Si O O O O O O O Si O O O Si O Si O O Si Si O O Si O Si O O Si Si O O O Si O Si O O Si O Si Hf Hf Hf Hf Hf O O O O Hf O O Hf O Hf Hf Hf O O O O Hf O Hf O O O O O O O O O O O O O O O Hf Hf O Hf O Hf O O O Hf O Hf O O O O Hf O Hf O Hf Hf Hf O O O O O O O O O Hf P Li P Li Li O O O O O O P O O P Li O O O O", "tags": "11101111001111100001111010001011000001101101100001000001001011000110000121212121212221212211122211122221221121121221221211112211111121221221221111111111111111111111", "positions_angstrom": [[3.247, 8.758, 12.62], [2.316, 7.614, 10.451], [2.319, 4.723, 10.013], [6.349, 4.383, 5.794], [6.921, 9.05, 9.185], [3.256, 7.342, 11.786], [1.763, 4.849, 11.571], [4.804, 7.086, 11.364], [3.03, 7.819, 6.146], [0.044, 4.913, 8.524], [10.468, 0.428, 9.804], [7.339, 2.791, 12.431], [8.111, 0.251, 10.769], [2.227, 3.342, 12.06], [3.859, 10.109, 11.794], [4.617, 9.996, 6.314], [5.6, 1.878, 5.8], [1.66, 4.864, 8.58], [2.139, 3.711, 7.548], [2.69, 5.968, 12.399], [5.425, 10.066, 11.722], [6.274, 3.619, 11.556], [2.495, 8.903, 9.468], [7.954, 4.515, 6.058], [6.3, 6.671, 11.012], [3.749, 8.804, 8.495], [10.024, 2.492, 7.48], [2.183, 3.877, 5.927], [6.314, 3.022, 10.047], [4.959, 3.397, 7.873], [8.516, 9.598, 13.65], [9.347, 1.355, 10.509], [3.728, 3.622, 5.497], [8.817, 10.15, 6.194], [9.662, 0.844, 5.462], [1.021, 2.878, 5.332], [1.15, 9.013, 8.493], [4.822, 3.334, 12.202], [6.48, 6.508, 9.407], [2.187, 6.271, 7.985], [6.655, 5.216, 11.643], [3.54, 2.463, 11.684], [5.723, 0.973, 8.273], [9.369, 8.562, 10.015], [2.883, 10.11, 10.45], [6.803, 7.678, 8.345], [1.872, 5.429, 5.519], [10.202, 9.527, 8.976], [5.679, 7.827, 7.176], [3.343, 1.037, 12.49], [5.149, 3.364, 6.246], [10.038, 2.383, 5.852], [9.385, 9.998, 7.695], [8.171, 4.303, 7.673], [5.798, 0.552, 6.69], [3.9, 2.155, 10.084], [9.48, 3.697, 8.422], [8.848, 3.365, 5.312], [9.79, 1.872, 11.976], [4.233, 8.568, 6.981], [7.839, 9.163, 10.507], [9.101, 2.791, 9.736], [7.244, 10.468, 6.311], [8.555, 5.945, 5.541], [9.135, 7.288, 6.261], [0.268, 5.313, 11.565], [5.195, 2.329, 9.084], [8.223, 7.359, 7.62], [0.26, 7.228, 6.438], [1.817, 6.752, 6.474], [8.934, 8.699, 5.459], [8.79, 2.533, 13.044], [1.624, 1.854, 22.995], [5.602, 5.384, 19.35], [4.218, 3.604, 21.91], [0.813, 8.827, 19.315], [9.467, 7.104, 21.887], [1.788, 3.618, 19.604], [3.102, 5.353, 21.615], [7.434, 8.849, 17.846], [8.347, 5.355, 21.602], [3.164, 3.456, 18.047], [5.589, 3.608, 23.384], [8.031, 10.598, 23.42], [6.883, 1.852, 23.006], [9.771, 7.143, 19.829], [4.219, 7.106, 21.908], [8.599, 3.393, 17.859], [9.465, 10.604, 21.886], [2.776, 3.602, 23.431], [2.846, 3.93, 15.883], [3.44, 10.281, 15.891], [4.509, 10.606, 19.743], [6.884, 5.354, 23.004], [10.834, 3.604, 23.362], [1.628, 5.351, 22.997], [9.781, 10.578, 19.73], [5.744, 9.583, 14.987], [1.672, 6.789, 19.058], [5.628, 1.86, 21.425], [5.629, 8.854, 21.423], [8.032, 7.104, 23.418], [2.774, 7.104, 23.424], [4.497, 3.585, 19.801], [8.348, 8.853, 21.599], [10.876, 1.857, 21.405], [6.908, 3.902, 18.95], [9.661, 3.52, 19.715], [10.876, 8.858, 21.407], [9.314, 5.417, 17.955], [6.978, 6.888, 19.254], [6.885, 8.851, 23.002], [8.667, 7.285, 18.18], [8.032, 3.605, 23.42], [1.628, 8.855, 22.995], [4.459, 7.292, 19.535], [4.217, 10.607, 21.907], [5.588, 10.607, 23.379], [9.853, 1.815, 17.783], [2.773, 10.604, 23.428], [3.244, 10.737, 18.057], [2.016, 6.344, 16.148], [5.931, 1.893, 19.243], [7.043, 10.641, 19.566], [10.835, 7.105, 23.361], [5.588, 7.106, 23.383], [4.531, 1.956, 17.824], [5.965, 8.947, 19.266], [5.041, 9.622, 17.515], [3.214, 7.097, 17.682], [10.0, 8.783, 17.848], [10.935, 5.221, 19.305], [9.465, 3.605, 21.887], [0.657, 1.808, 19.313], [3.1, 1.856, 21.612], [10.876, 5.352, 21.409], [7.338, 1.782, 17.74], [3.103, 8.858, 21.614], [5.626, 5.359, 21.424], [2.013, 1.803, 17.737], [10.832, 10.61, 23.361], [8.347, 1.853, 21.609], [1.803, 10.628, 19.595], [8.557, 10.603, 17.989], [9.457, 4.782, 14.834], [2.101, 10.677, 14.353], [4.67, 9.332, 15.962], [10.221, 6.735, 10.652], [8.597, 7.742, 13.752], [10.758, 10.557, 14.428], [4.218, 5.284, 17.859], [0.559, 4.642, 14.99], [1.137, 4.454, 17.448], [8.687, 1.532, 14.297], [8.794, 10.343, 16.016], [1.681, 4.869, 16.055], [2.374, 8.893, 17.955], [9.284, 4.025, 13.508], [9.272, 10.555, 14.576], [6.469, 9.992, 13.31], [7.374, 7.885, 11.494], [8.777, 3.94, 15.903], [4.261, 7.845, 16.09], [9.047, 6.212, 14.795]]}, "run_times": ["melt and quench of 2 cells with the learned potential PET-MAD, 64 runs (164 atoms): 2,331 to 5,961 s each on 4 vCPUs (AMD EPYC, Intel Xeon).", "r²SCAN relaxation, 128 runs (164 atoms): 110 to 1,378 s each on 16 vCPUs (AMD EPYC, Intel Xeon).", "HSE06 single point, 4 runs (164 atoms): 411 to 694 s each on 16 vCPUs (AMD EPYC, Intel Xeon)."]}